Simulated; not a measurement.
{"formula": "Rb2SrZn2Se4", "space_group": "C2/m", "property": "orbital make-up of the electronic states", "method": {"name": "r²SCAN+rVV10, with Löwdin's projections of the states", "program": "our DFT code", "known_error": "In our tests on 61 crystals, our DFT code and VASP agreed within 0.05 eV on a centre and 1 point on a share nine times in ten, but another choice of orbitals often changes a share by 10 to 60% of itself, and typically moves a centre by 0.1 eV, or by 0.3 for an early metal's d and 0.7 for a metal's p."}, "notes": ["Our DFT code projects the states on free atoms' orbitals, made orthogonal by Löwdin's method, and our own script averages over energy, so counts and shares are approximate.", "A shell's centre is the mean energy of the middle 80% of its filled states, over all its element's atoms, and its marks are the means around their 10% and 90% points. Its count includes its share of the bonds, so a formally empty shell has one too.", "In our tests against measurement (in arXiv:1505.05245 and arXiv:2007.11150), r²SCAN put the d states of Zn and Cd 1.6 to 3.2 eV too high.", "Energies are from the valence-band top, and states are counted down to −17 eV. A shell may have gaps between its marks, so its centre is a mean and needn't be a level. Weight in a distant band can pull a mark far out, and the centre too.", "The shares of the highest filled and the lowest empty state are means over any states that are degenerate with them. Those within 0.3 eV can differ, since a flatter band nearby can outweigh that state.", "The empty d shell of Sr is projected on for the shares, and not for the counts.", "The d shell of Sr is wide enough to take in part of the neighbours' states, so its weight in the filled states can be too high.", "These states are calculated without spin–orbit coupling, which would split Rb 4p and Se 4p.", "The remaining notes are on the crystal's structure and ground state.", "The gap in r²SCAN+rVV10 is typically 20 to 30% too narrow, by our tests."], "caution": "Some of these results are doubtful; see the notes after them.", "values": {"filled_shells": {"Rb 4p": {"electrons_per_atom": 6.0, "centre_eV": -10.78, "lower_mark_eV": -11.1, "upper_mark_eV": -10.7}, "Zn 3d": {"electrons_per_atom": 10.0, "centre_eV": -6.51, "lower_mark_eV": -6.6, "upper_mark_eV": -6.3}, "Se 4p": {"electrons_per_atom": 5.3, "centre_eV": -1.74, "lower_mark_eV": -4.2, "upper_mark_eV": -0.6}}, "shares_within_0.3_eV_of_the_valence_band_top_percent": {"Se 4p": 95, "Zn 3d": 1, "Sr 4d": 1, "the rest": 3}, "shares_within_0.3_eV_of_the_conduction_band_bottom_percent": {"Se 4p": 11, "Sr 4d": 6, "the rest": 82}, "shares_of_the_highest_filled_state_percent": {"Se 4p": 97, "Zn 3d": 1, "the rest": 2}, "shares_of_the_lowest_empty_state_percent": {"Se 4p": 6, "Sr 4d": 6, "the rest": 87}}, "structure": {"cell": {"a": 16.198, "b": 4.202, "c": 8.162, "beta": 110.4}, "sites": [["Rb", "4i", 0.1271, 0, 0.545], ["Sr", "2a", 0, 0, 0], ["Zn", "4i", 0.3279, 0, 0.028], ["Se", "4i", 0.2086, 0, 0.1643], ["Se", "4i", 0.4723, 0, 0.244]], "relaxed_in": "r²SCAN+rVV10", "starting_structure": "a calculated one from the Alexandria database"}, "ground_state": {"method": "r²SCAN+rVV10", "program": "our DFT code", "energy_above_hull_meV_per_atom": 18, "magnetic_order": "none"}, "notes_on_the_results": {"notes": ["The highest energy at which Rb 4p holds most of the states is −10.52 eV, and the next band begins 3.80 eV above that.", "The rest of the states lies in shells that aren't named, such as most elements' outer s, or in no orbital, as between the atoms. At the conduction-band bottom it is so large that the named shells are a poor description. Most metals' empty p shells aren't projected on, so their neighbours' counts and shares take in part of that weight."]}, "run_times": {"this_property": ["Our DFT code, r²SCAN+rVV10 single point with density of states, 2 runs (9 atoms, 144 k-points, 1,568-point k-mesh for the density of states): 63 to 72 s each on 16 vCPUs (Intel Xeon).", "Of these, the runs added for the analysis of the shells (methods run: r²SCAN+rVV10) used 17 vCPU-minutes.", "Of these, the runs added for the analysis of the band edges (methods run: r²SCAN+rVV10) used 19 vCPU-minutes.", "A calculation may also rest on runs that weren't added for it."]}}